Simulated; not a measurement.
{"formula": "GeSi7O16", "space_group": "P3_121", "property": "point defect", "of": {"defect": "O vacancy", "site": ["O", "6c", 0.2106, 0.6373, 0.8961]}, "method": {"name": "r²SCAN supercell at one k-point, searched from several starting structures in PBEsol, corrected for its size, and set against HSE06's band edges", "program": "VASP 6.6.1, with our DFT code for the band edges and the permittivity, and pydefect 0.10.1 for the correction", "known_error": "Seven anion vacancies' levels were 0.6 eV from measured ones on average; formation energies were 0.5 eV off for Schottky and Frenkel pairs, nearly all in halides, and a like calculation of neutral oxygen vacancies was 0.8 eV off."}, "notes": ["Only the nearest neighbours are listed, so longer bonds may be left out.", "The remaining notes are on the crystal's structure and ground state.", "The gap in r²SCAN is typically 20 to 30% too narrow, by our tests."], "caution": "Some of these results are doubtful; see the notes after them.", "structure": {"cell": {"a": 9.863, "c": 10.869}, "sites": [["Ge", "3a", 0.2342, 0, "1/3"], ["Si", "3a", 0.7353, 0, "1/3"], ["Si", "3b", 0.236, 0, "5/6"], ["Si", "3b", 0.7286, 0, "5/6"], ["Si", "6c", 0.2319, 0.5015, 0.3364], ["Si", "6c", 0.2345, 0.501, 0.8372], ["O", "6c", 0.0569, 0.8515, 0.28], ["O", "6c", 0.0657, 0.3689, 0.7857], ["O", "6c", 0.0721, 0.3667, 0.2747], ["O", "6c", 0.0735, 0.8663, 0.7739], ["O", "6c", 0.1336, 0.7057, 0.6092], ["O", "6c", 0.1417, 0.7081, 0.1136], ["O", "6c", 0.2057, 0.6379, 0.3937], ["O", "6c", 0.2106, 0.6373, 0.8961]], "relaxed_in": "r²SCAN", "starting_structure": "an ordered model of a disordered alloy, made by putting other elements into a structure from the Materials Project or the Crystallography Open Database and relaxing it with the learned potential PET-OMat"}, "values": {"stable_charges": null, "transition_levels": null, "formation_energy_with_fermi_level_at_valence_band_top_eV": null, "formation_energy_with_fermi_level_in_mid_gap_eV": null}, "ground_state": {"method": "r²SCAN", "program": "our DFT code", "energy_above_hull_meV_per_atom": 13, "magnetic_order": "none"}, "notes_on_the_results": {"notes": ["Charges from +2 to 0 were calculated, in a supercell of 72 atoms whose images lie 9.9 Å apart. There, at one mean-value k-point, away from Γ, VASP relaxed ten defect structures with PBEsol, and then, with r²SCAN, the best at each charge that the defect held. A relaxation stops, often at its first step in the second functional, once it is predicted to gain under 4 meV more in the first or 8 meV in the second, and that gain is counted. One that runs out of steps may have up to 50 meV left. The size correction (after Kumagai and Oba) uses a static permittivity of 4.6 to 4.8 by axis. Of three sites it is on the one that is lowest at a charge of +2, by 0.24 and 0.26 eV in PBEsol. Its other charges were started only there, and on another site its levels may differ. Of the eight sites that O has, only three were calculated.", "The band edges are HSE06's, by our DFT code, 7.3 eV apart. Aligned by the mean electrostatic potential, HSE06's valence-band top lies 0.87 eV below r²SCAN's, and its conduction-band bottom 0.34 eV above r²SCAN's, whose gap is 6.09 eV with the supercell's settings. Unless it is said below, a deep level stays put while those edges move, so its depth changes by that edge's shift.", "The defect's levels aren't settled, since at a charge of +1 the whole cell rearranged. Started from the same rearrangement, the perfect supercell gains nothing that matters in PBEsol, so the rearrangement is the defect's own, and reaches too far for this cell.", "The study goes on without counting those runs of the defect, so none of the numbers below is settled. As the Fermi level rises through the gap, the defect's charge goes from +2 to 0. (+2/0) lies 2.81 eV above the valence-band top and 4.48 eV below the conduction-band bottom. It takes more than one electron at once (negative U), and there the charge +1 lies 1.20 eV higher.", "At a charge of +2, one Si atom nearby moves 1.4 Å away from the site, and then has 4 O at 1.59 to 1.84 Å, while one other Si atom moves 1.1 Å away from the site. At a charge of 0, its 2 nearest Si (at first 1.61 Å away) move about 0.3 Å inwards.", "Formation energy, not settled: 2.84 eV with the Fermi level in mid-gap (−2.79 eV at the valence-band top and 2.84 eV at the conduction-band bottom), under the conditions of growth that favour the defect most, with a chemical potential, counted from the element at 0 K, of −2.73 eV for O, in equilibrium with elemental Ge and solid SiO₂ from the Materials Project. Under the conditions that favour it least, it costs 1.63 eV more. Where the energy is below zero, the defect would form until it had moved the Fermi level. These energies put the crystal 13 meV per atom above its competing phases of other formulas, which is within the functional's error, so it is taken as level with them, which narrows the chemical potentials' range or fixes them.", "At a charge of +1 and 0 at least one starting structure didn't settle, or rearranged the whole cell, and is left out. No run was made at a negative charge, since the search stops where PBEsol shows no level of the defect's own for more electrons, so such a state isn't ruled out.", "These further numbers aren't settled. Another state at a charge of +1 isn't counted, since the whole cell rearranged. If it is counted, then by r²SCAN's own states, at +2, +1 and 0, the uncounted state at a charge of +1 misses being stable by 0.36 eV."]}, "run_times": {"this_property": ["Our DFT code, r²SCAN single point (72 atoms, 18 k-points): 17 s on 16 vCPUs (AMD EPYC).", "Our DFT code, HSE06 single point with band energies (72 atoms, 9 k-points, bands at 1 k-point): 2.8 min on 32 vCPUs (AMD EPYC).", "Our DFT code, r²SCAN single point with band energies (72 atoms, 3×3×3 k-mesh, bands at 4 k-points): 16 s on 16 vCPUs (AMD EPYC).", "Our DFT code, r²SCAN DFPT Γ-point phonons, permittivity and Born charges with their ground state (72 atoms, 18 k-points, 18-point k-mesh for the density and further k-points of its own for the field's response): 7.2 min on 16 vCPUs (AMD EPYC).", "pydefect, finite-size charge corrections, 9 runs: 2 to 3 s each on 4 vCPUs, summing to 19 s.", "Its runs, timed or not, include those on the perfect crystal, and any on an element, but not those behind its hull of competing phases."]}}